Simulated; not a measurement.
{"formula": "CaIrGa3Al", "space_group": "Pmma", "property": "Bader charges", "method": {"name": "r²SCAN, with Bader's analysis of the density", "program": "our DFT code", "known_error": "In our tests on over 100 crystals, our DFT code's and VASP's mean charges of an element differed by 0.01 e in the median, and by about 0.3 e at most, in perchlorates, where our DFT code's match a calculation with all the electrons."}, "notes": ["Sites are numbered by element in the order of the structure's list, and are given only where an element's atoms differ by 0.05 e or more.", "A Bader charge is not an oxidation state: in a salt it's usually smaller, and in an alloy it also counts how the atoms share the space.", "Our own script averages the atoms' charges, and gives any maximum of the density on a bond between two like atoms of a non-metal or metalloid to those atoms.", "Electrons between the atoms, as in an electride, count as an atom's unless the density has a maximum there.", "The values leave out spin–orbit coupling."], "values": {"mean_charges_e": {"Ca": 1.36, "Ir": -2.26, "Ga": -0.05, "Al": 1.06}, "charges_of_unlike_sites_e": {"Ga1": 0.18, "Ga2": -0.17}, "mean_basin_volumes_Å3": {"Ca": 13.9, "Ir": 26.3, "Ga": 19.1, "Al": 12.8}}, "structure": {"cell": {"a": 7.948, "b": 4.001, "c": 6.926}, "sites": [["Ca", "2e", 0.25, 0, 0.3864], ["Ir", "2e", 0.25, 0, 0.8113], ["Ga", "2a", 0, 0, 0], ["Ga", "4j", 0.0556, 0.5, 0.6903], ["Al", "2f", 0.25, 0.5, 0.0421]], "relaxed_in": "r²SCAN", "starting_structure": "a calculated one from the Open Quantum Materials Database"}, "ground_state": {"method": "r²SCAN", "program": "our DFT code", "energy_above_hull_meV_per_atom": 103, "magnetic_order": "none"}, "run_times": {"this_property": ["Our DFT code, r²SCAN single point with Bader charges (12 atoms, 400 k-points): 60 s on 4 vCPUs (Intel Xeon)."]}}